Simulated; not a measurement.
{"formula": "Zr5As2Te4", "space_group": "R-3m", "property": "Bader charges", "method": {"name": "r²SCAN+rVV10, with Bader's analysis of the density", "program": "our DFT code", "known_error": "In our tests on over 100 crystals, our DFT code's and VASP's mean charges of an element differed by 0.01 e in the median, and by about 0.3 e at most, in perchlorates, where our DFT code's match a calculation with all the electrons."}, "notes": ["Sites are numbered by element in the order of the structure's list, and are given only where an element's atoms differ by 0.05 e or more.", "A Bader charge is not an oxidation state: in a salt it's usually smaller, and in an alloy it also counts how the atoms share the space.", "Our own script averages the atoms' charges, and gives any maximum of the density on a bond between two like atoms of a non-metal or metalloid to those atoms.", "Electrons between the atoms, as in an electride, count as an atom's unless the density has a maximum there.", "The values leave out spin–orbit coupling."], "values": {"mean_charges_e": {"Zr": 1.56, "As": -1.77, "Te": -1.06}, "charges_of_unlike_sites_e": {"Zr1": 1.4, "Zr2": 1.53, "Zr3": 1.67, "Te1": -0.81, "Te2": -1.32}, "mean_basin_volumes_Å3": {"Zr": 15.3, "As": 26.1, "Te": 34.9}}, "structure": {"cell": {"a": 3.878, "c": 61.804}, "sites": [["Zr", "3a", 0, 0, 0], ["Zr", "6c", 0, 0, 0.0626], ["Zr", "6c", 0, 0, 0.4437], ["As", "6c", 0, 0, 0.2473], ["Te", "6c", 0, 0, 0.1403], ["Te", "6c", 0, 0, 0.3637]], "relaxed_in": "r²SCAN+rVV10", "starting_structure": "a calculated one, made by putting other elements into a structure from the Materials Project or the Crystallography Open Database and relaxing it with the learned potential PET-OMat"}, "ground_state": {"method": "r²SCAN+rVV10", "program": "our DFT code", "energy_above_hull_meV_per_atom": 12, "magnetic_order": "none"}, "run_times": {"this_property": ["Our DFT code, r²SCAN+rVV10 single point with Bader charges (11 atoms, 338 k-points): 14 s on 16 vCPUs (AMD EPYC)."]}}